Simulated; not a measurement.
{"formula": "La2MgGa6", "space_group": "P-3m1", "property": "relaxed structure and formation energy", "method": {"name": "r²SCAN", "program": "dft", "known_error": "On alloys and other crystals with few anions or none in our tests, it missed measured formation enthalpies by 0.05 eV per atom and volumes by 1.5% on average. Its competing phases and elements may have used any of our builds. Put on one zero, their energies agreed within 0.13 meV per atom in nine of ten, but about one magnetic run in fifty ended in another state."}, "notes": ["A learned potential took the relaxation's first steps, and DFT finished it. No distortion of lower symmetry was looked for, except any that an order of spins or orbitals brings, so the crystal may be unstable against one.", "The hull is built from a list of measured and predicted phases of these elements, in the same method. Most of those were relaxed by a learned potential and then loosely by DFT, which in a few left the potential's cell as it was.", "The states at the Fermi level are averaged over about 0.1 eV.", "The formation energy is relative to double hcp La, hcp Mg and α-Ga.", "Our list of phases has no other structure of this formula, so none was compared."], "values": {"formation_energy_eV_per_atom": -0.582, "energy_above_hull_meV_per_atom": 41, "cohesive_energy_eV_per_atom": 3.54, "band_gap_eV": 0.0, "states_at_fermi_level_per_eV_per_atom": 0.3, "unenhanced_sommerfeld_coefficient_mJ_per_K2_per_mol_of_atoms": 0.7, "density_g_per_cm3": 6.28, "volume_Å3_per_atom": 21.18, "magnetic_order": "none", "dimensions_of_bonding": 3, "is_polar": false, "nearest_neighbours_Å": {"Ga–Ga": 2.66, "Mg–Ga": 2.8, "La–Ga": 3.26}, "neighbours": {"La": "12 Ga (6 at 3.26, 3 at 3.34 and 3 at 3.36 Å), 3 Mg at 3.64 Å and 3 La at 3.96 Å", "Mg": "6 Ga at 2.80 Å and 6 La at 3.64 Å [icosahedron]", "Ga": "4 Ga (2 at 2.66 and 2 at 2.77 Å), 1 Mg at 2.80 Å and 4 La (2 at 3.26, 1 at 3.34 and 1 at 3.36 Å) [2 more Ga at 3.34 Å]"}, "lowest_mixture_of_other_formulas": [{"formula": "La3Ga8", "space_group": "Immm", "share_of_atoms": 0.815, "formation_energy_eV_per_atom": -0.727, "structure_is_from": "Alexandria"}, {"formula": "Mg2Ga", "space_group": "P-62c", "share_of_atoms": 0.111, "formation_energy_eV_per_atom": -0.154, "structure_is_from": "the Materials Project"}, {"formula": "MgGa", "space_group": "Cmcm", "share_of_atoms": 0.074, "formation_energy_eV_per_atom": -0.173, "structure_is_by_analogy": true}], "energy_above_that_mixture_meV_per_atom": 41}, "structure": {"cell": {"a": 6.115, "c": 5.886}, "sites": [["La", "2d", "1/3", "2/3", 0.1532], ["Mg", "1a", 0, 0, 0], ["Ga", "6i", 0.1823, 0.8177, 0.6558]], "relaxed_in": "r²SCAN", "before_relaxation": {"source": "a calculated one from the Alexandria database", "space_group": "P-3m1", "cell": {"a": 6.155, "c": 5.894}, "sites": [["La", "2d", "1/3", "2/3", 0.1533], ["Mg", "1a", 0, 0, 0], ["Ga", "6i", 0.1821, 0.8179, 0.658]]}}, "notes_on_the_results": {"notes": ["The relaxed crystal is itself among the listed phases, one from Alexandria.", "No moments survive from a start with parallel spins.", "Its electrons could fill whole bands, but these overlap the next by at least 0.72 eV."]}, "run_times": {"relaxation_and_ground_state": ["The learned potential PET-MAD, first guess at the structure, which DFT may not use (9 atoms): 10 s on 4 vCPUs (AMD EPYC).", "r²SCAN single point, 4 runs (9 atoms): from 8 s (180 k-points, light settings) to 16 s (576 k-points) on 4 vCPUs (AMD EPYC), summing to 50 s.", "r²SCAN relaxation (9 atoms, 180 k-points, 5 steps): 19 s on 4 vCPUs (AMD EPYC).", "r²SCAN relaxation (9 atoms, 576 k-points, 3 steps): 9 s on 16 vCPUs (AMD EPYC).", "r²SCAN single point with band energies (9 atoms, 336 k-points, bands at 177 k-points): 11 s on 16 vCPUs (AMD EPYC).", "Together these used 11 vCPU-minutes."]}}